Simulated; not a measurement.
{"formula": "PbUS3", "space_group": "Pnma", "property": "magnetic ground state among collinear orders", "method": {"name": "r²SCAN+rVV10", "program": "dft", "known_error": "On compounds of Ce, Yb and the actinides in our tests, it told rightly whether a magnet has a net moment or is an antiferromagnet in 29 of 41, and gave moments to 30 of 43 that have no magnetic order. Its competing phases and elements may have used any of our builds. Put on one zero, their energies agreed within 0.13 meV per atom in nine of ten, but about one magnetic run in fifty ended in another state."}, "notes": ["The moments are spins alone, and a site's is that within a sphere whose radius is about 0.4 of its atom's shortest bond.", "A label such as S1 counts that element's sites, in the structure's order.", "The values with spin–orbit coupling rest on a further run, with no atom moved and the spins started along c. All the others leave it out. A small change in an actinide's spin doesn't show that the coupling matters little.", "The polarisation is averaged over about 0.1 eV.", "A partly filled 5f shell has several states in r²SCAN, and a calculation can end in one that is up to 0.1 eV per atom above the lowest, with another gap and another ranking of the magnetic orders.", "The moments on uranium are the spins alone, without the orbital moment, which opposes the spin and is usually as large or larger. The real moments on uranium, and their order, may be quite different, or they may vanish.", "r²SCAN+rVV10 can give a metal moments that are too large, or that the real one lacks, and can choose the wrong order."], "caution": "Some of these results are doubtful; see the notes after them.", "values": {"magnetic_order": "ferromagnetic", "kind_of_order_is_decided_in_this_method": false, "net_moment_μB_per_formula_unit": 2.0, "magnetisation_T": 0.17, "site_moments_μB": {"U": [1.97, 1.8], "S1": -0.05, "S2": -0.04, "S3": -0.08}, "spin_polarisation_at_fermi_level_percent": 100, "whole_band_gap_of_the_insulating_spin_eV": 2.45, "with_spin_orbit": {"sizes_of_spin_moments_μB": {"U": {"from": 1.68, "to": 1.82}}, "net_spin_moment_μB_per_formula_unit": 1.89}, "without_it_on_the_same_k_points": {"sizes_of_spin_moments_μB": {"U": {"from": 1.8, "to": 1.97}}, "net_spin_moment_μB_per_formula_unit": 2.0}, "list_of_orders": [{"order": "spins opposed in none of the U–U pairs at 4.05 Å, none at 4.13 Å, none at 6.68 Å, all at 7.35 Å and all at 7.42 Å", "energy_meV_per_magnetic_atom": -2.6}, {"order": "spins opposed in none of the U–U pairs at 4.05 Å, none at 4.13 Å, all at 6.68 Å, half at 7.35 Å and half at 7.42 Å", "energy_meV_per_magnetic_atom": -1.6}, {"order": "parallel spins", "energy_meV_per_magnetic_atom": 0}, {"order": "spins opposed in none of the U–U pairs at 4.05 Å, all at 4.13 Å, none at 6.68 Å, half at 7.35 Å and half at 7.42 Å", "energy_meV_per_magnetic_atom": 4.6}, {"order": "spins opposed in all of the U–U pairs at 4.05 Å, half at 4.13 Å, half at 6.68 Å, half at 7.35 Å and none at 7.42 Å", "energy_meV_per_magnetic_atom": 4.7}]}, "structure": {"cell": {"a": 9.581, "b": 4.071, "c": 13.824}, "sites": [["Pb", "4c", 0.0165, 0.25, 0.1686], ["U", "4c", 0.1756, 0.25, 0.5456], ["S", "4c", 0.1613, 0.25, 0.9851], ["S", "4c", 0.3, 0.25, 0.7159], ["S", "4c", 0.4935, 0.25, 0.1054]], "relaxed_in": "r²SCAN+rVV10", "starting_structure": "a calculated one from the Alexandria database"}, "ground_state": {"method": "r²SCAN+rVV10", "program": "dft", "energy_above_hull_meV_per_atom": 60}, "notes_on_the_results": {"notes": ["By their coarse meshes of k-points, the list's energies can be several meV off.", "The magnetic order is undecided, since the lowest states are too close to rank with confidence. One of them has a net moment of 0.1 μB per formula unit, and the values are for another.", "This is the lowest state found from 11 collinear starts. The list's distances and energies, per U, are from rougher runs with fewer k-points, on the structure to which parallel spins first relaxed. With the two compared states relaxed and with the full k-points, the best other state lies 0.9 meV per U higher. The list leaves out further states, from +4.9 up.", "Parallel spins gain 7.8 meV per U by a distortion that changes the crystal's symmetry, to which an opposed order led, and the comparison allows for that. Much of that gain may come from another filling of the f orbitals, and not from the atoms' moves.", "A distortion to a lower symmetry strains the crystal by up to 0.5% and shifts atoms by up to 0.06 Å, which is averaged out in the structure that is given. Before that averaging, half of U has 6 S at 2.62 to 2.73 Å and half has 6 S (1 at 2.65, 2 at 2.71 and 3 at 2.73 Å).", "It is a half-metal, with its gap in the minority spin. r²SCAN puts the filled 5f levels of uranium too high and the empty ones too low, which can close a gap, and then makes its magnetic order and spin polarisation unreliable."]}}